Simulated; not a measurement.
{"formula": "SmMoO4F", "space_group": "P2_1/c", "property": "refractive index and optical absorption", "method": {"name": "r²SCAN by independent particles, moved to HSE06's gap, without excitons, local fields, phonons or spin–orbit coupling", "program": "our DFT code"}, "notes": ["The 4f electrons of Sm are held in the core, so every transition from or to them is missing, and the real crystal can absorb light below these onsets.", "The onsets share the error of HSE06's gap. In our tests on 35 oxides of early transition metals to which it gave over 4 eV, HSE06's gap was always wider than the measured one, mostly an edge of absorption, by 1.0 eV on average.", "Coordinates of k are in the reciprocal axes of the conventional cell.", "The remaining notes are on the crystal's structure and ground state.", "Sm is calculated as trivalent, with its 4f electrons held in the core, so their moment and levels are left out. Its PAW file is pslibrary's, regenerated with an added f projector that was set by agreement with VASP.", "Sm's empty 4f level may really lie below the conduction band, and narrow the gap.", "The gap in r²SCAN is usually too narrow, unless a real 4f level lies inside it."], "values": {"refractive_index_at_long_wavelengths": 1.94, "electronic_permittivity": 3.75, "refractive_index_at_589_nm": 1.98, "refractive_index_at_589_nm_by_polarisation": {"at 31° from c": 1.94, "at 54° from a": 1.99, "along b": 2.0}, "birefringence_at_long_wavelengths": 0.059, "birefringence_at_589_nm": 0.065, "abbe_number": 32, "onset_of_direct_absorption_at_1_per_μm_eV": 5.44, "onset_above_band_gap_eV": 0.11, "onset_of_direct_absorption_at_10_per_μm_eV": 5.5, "direct_absorption_at_589_nm_per_μm": 0, "efficiency_of_an_ideal_solar_cell_0.5_μm_thick_by_direct_absorption_percent": 0.0}, "structure": {"cell": {"a": 5.283, "b": 12.489, "c": 6.785, "beta": 112.85}, "sites": [["Sm", "4e", 0.1384, 0.0529, 0.2994], ["Mo", "4e", 0.4219, 0.1425, 0.8699], ["O", "4e", 0.1955, 0.0666, 0.9597], ["O", "4e", 0.2686, 0.653, 0.4127], ["O", "4e", 0.3081, 0.227, 0.2923], ["O", "4e", 0.4918, 0.0693, 0.6666], ["F", "4e", 0.0487, 0.5988, 0.9622]], "relaxed_in": "r²SCAN", "starting_structure": "a calculated one from the Materials Project"}, "ground_state": {"method": "r²SCAN", "program": "our DFT code", "energy_above_hull_meV_per_atom": 1, "magnetic_order_without_4f_moments": "none"}, "notes_on_the_results": {"notes": ["Every transition is moved up by 1.09 eV, which makes the least direct gap 5.44 eV, as in HSE06. The band gap in HSE06 is 5.33 eV, and without phonons nothing is absorbed between the two.", "The transition across r²SCAN's least direct gap, at a point near k = (0.08, 0.06, −0.5), is weak: its Kane energy 2|p|²/m is 0.34 eV, as a mean over polarisations. That is summed over the 2 transitions within about 0.03 eV of the lowest. The first transition at that point whose mean Kane energy is 1 eV or more lies 0.36 eV higher. But absorption is strong just above that gap, so the transition across the least direct gap doesn't describe the edge.", "Up to 12 eV, the mean ε₂, smoothed, has peaks of 5.9 at 6.2 eV and 5.3 at 10.0 eV."], "on_the_method": {"known_error": "We have no test with 4f electrons held in the core, and in our tests on 54 other crystals with direct gaps over 1.2 eV, it missed the refractive index measured below the gap by 3% on average."}}, "run_times": {"this_property": ["Our DFT code, HSE06 single point with band energies (28 atoms, 12 k-points, bands at 7 k-points): 5.2 min on 16 vCPUs (Intel Xeon).", "Our DFT code, r²SCAN single point with independent-particle optics, 2 runs (28 atoms, 48 k-points): 18 s (1 k-point for the optics, 90 empty bands) and 5.7 min (127 empty bands) on 16 vCPUs (AMD EPYC).", "Together these used 3.0 vCPU-hours."]}}